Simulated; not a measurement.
{"formula": "CaY2O4", "space_group": "Fd-3m", "property": "band gap under pressure", "method": {"name": "r²SCAN, from cells of slightly less and more volume with the shape and atoms relaxed, at 0 K", "program": "dft", "known_error": "In our tests of r²SCAN on nine mostly stiff crystals without moments, the gap's dE/d ln V was on average 1.0 eV from the measured one and its dE/dP 7 meV per GPa, though a soft crystal's error per GPa can be many times that."}, "notes": ["The remaining notes are on the crystal's structure and ground state.", "The gap in r²SCAN is typically 20 to 30% too narrow, by our tests."], "caution": "Some of these results are doubtful; see the notes after them.", "structure": {"origin_choice": 2, "cell": {"a": 9.6}, "sites": [["Ca", "8a", 0.125, 0.125, 0.125], ["Y", "16d", 0.5, 0.5, 0.5], ["O", "32e", 0.263, 0.263, 0.263]], "relaxed_in": "r²SCAN", "starting_structure": "a calculated one from the Materials Project"}, "values": {"gap_slope_with_pressure_meV_per_GPa": null, "gap_slope_with_log_volume_eV": null, "least_direct_gap_slope_with_log_volume_eV": null, "hydrostatic_bulk_modulus_GPa": 120}, "ground_state": {"method": "r²SCAN", "program": "dft", "energy_above_hull_meV_per_atom": 57, "band_gap_eV": 4.8, "magnetic_order": "none"}, "notes_on_the_results": {"notes": ["With 2% less and more volume (steps of 0.02 in ln V), and the shape and atoms relaxed, the pressure changes by +2.51 and −2.31 GPa, which is a bulk modulus of 120 GPa.", "The r²SCAN gap changes by +8 meV when squeezed and by −52 meV when stretched. Those make no single slope. The squeezed side alone gives a dE/d ln V of −0.38 eV and the stretched side −2.60, and neither counts as a result.", "The least direct gap changes by +6 meV when squeezed and by −51 meV when stretched. Those make no single slope. The squeezed side alone gives a dE/d ln V of −0.32 eV and the stretched side −2.56, and neither counts as a result."]}, "run_times": {"this_property": ["r²SCAN relaxation in a fixed cell, 3 runs (14 atoms, 6×6×6 k-mesh): from 6 s (1 step) to 9 s (3 steps) on 16 vCPUs (AMD EPYC), summing to 23 s.", "r²SCAN single point with band energies, 3 runs (14 atoms, 4×4×4 k-mesh, bands at 22 k-points): 9 to 10 s each on 4 vCPUs (AMD EPYC), summing to 29 s.", "Together these used 8.1 vCPU-minutes."]}}